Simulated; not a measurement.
{"formula": "MgVO3", "space_group": "Cmcm", "property": "vacancy", "of": {"defect": "Mg vacancy", "charge": 0}, "method": {"name": "r²SCAN+U (U = 1 eV on V) supercell, relaxed in a fixed cell", "program": "dft"}, "notes": ["It is in an antiferromagnetic supercell of 80 atoms that repeats every 10.5 Å.", "In the compound the chemical potential of Mg is at most its element's, and wherever it is lower, the vacancy costs less by as much.", "Only the neutral defect was calculated, though in a crystal with a gap a charged one may cost less.", "The remaining notes are on the crystal's structure and ground state.", "r²SCAN+U can choose the wrong magnetic order, or give one to a crystal that really has none.", "A U can give moments to a compound with one d electron that really has none, as it does the metal SrVO₃, and VO₂, whose ions really pair."], "caution": "The crystal's structure or ground state is in some doubt; see the notes after the results.", "values": {"formation_energy_with_its_atom_put_in_its_element_eV": 5.5, "element_as": "hcp Mg (space group P6_3/mmc)", "change_of_net_moment_muB": 0.0}, "structure": {"cell": {"a": 5.258, "b": 10.104, "c": 5.229}, "sites": [["Mg", "4c", 0, 0.0743, 0.25], ["V", "4c", 0, 0.4294, 0.25], ["O", "4c", 0, 0.2663, 0.25], ["O", "8e", 0.2623, 0, 0]], "relaxed_in": "r²SCAN+U (U = 1 eV on V)", "starting_structure": "a measured one from the Crystallography Open Database"}, "ground_state": {"method": "r²SCAN+U", "program": "dft", "energy_above_hull_meV_per_atom": 0, "magnetic_order": "antiferromagnetic", "kind_of_order_is_decided_in_this_method": false}, "notes_on_the_results": {"notes": ["Relaxing moves the nearest atoms: 5 O by 0.05 to 0.15 Å outwards.", "The crystal's gap in r²SCAN+U is 2.53 eV, and the vacancy leaves 1.0 electrons in it, about 0.5 eV above the valence band, and 4.0 empty states in it, about 1.2 eV above the valence band, and 8.0 empty states in it, about 2.1 eV above the valence band. Further filled levels lie up to about 0.2 eV above the valence band.", "If Mg's charge in the crystal is +2, as was assumed, its vacancy leaves two holes. A U can hold them on single atoms, so relaxations were started with them on chosen atoms, and with none chosen. In the lowest, they go mainly to 2 V at 3.0 Å from the empty site. The moment within those atoms' spheres is 0.0 μB, against 0.7 in the crystal. Every start ended in that state. No start put a lone hole on a single anion. Other placements may be lower.", "A learned potential (PET-OMat) gave DFT its first guess, and found no other low minimum by pushing the atoms around this vacancy. Two further starting structures for DFT had a new bond between two of the vacancy's anions. Those gave no clearly lower form.", "The remaining notes are on the crystal's structure and ground state.", "The crystal's relaxation began in space group Cmc2_1 with 10 atoms in the primitive cell, and ended within 0.03 Å of the higher symmetry of space group Cmcm.", "The magnetic order is undecided, since the lowest states are too close to rank with confidence.", "The gap depends on the order: in r²SCAN+U and on the same k-points, another state, with a net moment of 1.0 μB per formula unit, has a gap that is 0.14 eV narrower."]}, "run_times": {"this_property": ["The learned potential PET-OMat, relaxations of a supercell with a vacancy (79 atoms, 1 defect position): 1.9 min on 16 vCPUs (Intel Xeon).", "r²SCAN+U relaxation in a fixed cell, 10 runs (5 k-points, spin-polarised): from 57 s (80 atoms, 5 steps) to 4.5 min (79 atoms, 22 steps) on 16 vCPUs (AMD EPYC), summing to 29 min.", "r²SCAN+U single point (20 atoms, 20 k-points, spin-polarised): 14 s on 4 vCPUs (AMD EPYC).", "r²SCAN+U single point, 3 runs (spin-polarised): from 11 s (20 atoms, 80 k-points) to 2.0 min (79 atoms, 20 k-points) on 16 vCPUs (AMD EPYC), summing to 4.2 min.", "Together these used 9.3 vCPU-hours.", "Its runs, timed or not, include those on the perfect crystal, but not any shared ones behind its element's energy."]}}